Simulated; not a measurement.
{"formula": "Y3PO3", "space_group": "C2/m", "property": "electronic permittivity and Born charges", "method": {"name": "HSE06 perturbation theory, with the ions held, on the structure from r²SCAN", "program": "dft", "known_error": "In our tests of HSE06 on 19 crystals without moments, the electronic permittivity was typically 2% from the measured one, and at worst 35% too low."}, "notes": ["The indices and the reflectance, at normal incidence, hold well below the gap and above the vibrations, and the polarisability is by Clausius and Mossotti's relation. A single permittivity is a mean over directions, and the single index and the reflectance follow from the mean electronic permittivity. The principal indices are listed lowest first, and the birefringence is their spread.", "Tensors have x along a and y in the plane of a and b, and a Born tensor is that of the atom at its site's listed position, with a row for each direction of the field. An element's sites are numbered in the structure's order.", "The structure's stability wasn't tested in HSE06.", "The remaining notes are on the crystal's structure and ground state.", "The gap in r²SCAN is typically 20 to 30% too narrow, by our tests."], "caution": "Some of these results are doubtful; see the notes after them.", "structure": {"cell": {"a": 12.798, "b": 3.699, "c": 11.544, "beta": 118.67}, "sites": [["Y", "4i", 0.1129, 0, 0.4425], ["Y", "4i", 0.1256, 0, 0.8896], ["Y", "4i", 0.3299, 0, 0.785], ["P", "4i", 0.3815, 0, 0.316], ["O", "4i", 0.0675, 0, 0.201], ["O", "4i", 0.3104, 0, 0.5883], ["O", "4i", 0.3357, 0, 0.9853]], "relaxed_in": "r²SCAN", "starting_structure": "a guess, made by putting other elements into a known structure and scaling its cell"}, "values": {"electronic_permittivity": 5.94, "refractive_index": 2.44, "principal_refractive_indices": [2.272, 2.34, 2.683], "birefringence": 0.412, "reflectance_below_the_gap": 0.175, "electronic_polarisability_Å3_per_formula_unit": 17.8, "electronic_permittivity_tensor": [[5.18, 0, 0.08], [0, 7.2, 0], [0.08, 0, 5.45]], "born_charges_e": [{"site": "Y1", "mean": 3.83, "tensor": [[4.05, 0, 0.07], [0, 4.31, 0], [0.12, 0, 3.13]]}, {"site": "Y2", "mean": 3.95, "tensor": [[3.15, 0, 0.32], [0, 4.22, 0], [0.32, 0, 4.49]]}, {"site": "Y3", "mean": 3.99, "tensor": [[4.25, 0, -0.46], [0, 4.25, 0], [-0.26, 0, 3.47]]}, {"site": "P", "mean": -3.06, "tensor": [[-2.39, 0, -0.12], [0, -4.13, 0], [-0.07, 0, -2.66]]}, {"site": "O1", "mean": -2.86, "tensor": [[-3.72, 0, -0.25], [0, -2.88, 0], [-0.4, 0, -1.98]]}, {"site": "O2", "mean": -2.82, "tensor": [[-3.36, 0, 0.36], [0, -2.85, 0], [0.3, 0, -2.24]]}, {"site": "O3", "mean": -3.03, "tensor": [[-1.97, 0, 0.09], [0, -2.92, 0], [0, 0, -4.21]]}]}, "ground_state": {"method": "r²SCAN", "program": "dft", "energy_above_hull_meV_per_atom": 99, "magnetic_order": "none"}, "notes_on_the_results": {"notes": ["Those differ slightly, which adds to the error of any difference between the runs, and can by itself fail a check.", "The field's first k-mesh was too coarse, so HSE06's response is from a finer one."]}, "run_times": {"this_property": ["HSE06 single point (14 atoms, 20 k-points): 14 s on 16 vCPUs (AMD EPYC).", "HSE06 DFPT permittivity and Born charges with their ground state (14 atoms, 20 k-points): 6.9 min on 16 vCPUs (AMD EPYC).", "r²SCAN DFPT permittivity and Born charges with their ground state (14 atoms, 20 k-points): 68 s on 16 vCPUs (Intel Xeon).", "r²SCAN DFPT permittivity and Born charges with their ground state (14 atoms, 80 k-points, 405-point k-mesh for the density and further k-points of its own for the field's response): 1.7 min on 16 vCPUs (Intel Xeon).", "HSE06 DFPT permittivity and Born charges with their ground state (14 atoms, 100 k-points, further k-points of its own for the field's response): 13 min on 32 vCPUs (Intel Xeon).", "Together these used 9.4 vCPU-hours."]}}